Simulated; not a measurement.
{"formula": "BaLaMg2", "space_group": "P4/mmm", "property": "magnetic moments under pressure", "method": {"name": "r²SCAN, from cells of slightly less and more volume with the shape and atoms relaxed, at 0 K", "program": "dft", "known_error": "In our tests of r²SCAN on three strongly magnetic metals, the net moment's fall with pressure was within 12% of the measured one in two of them, but three times too small in YFe₂, and in 29 crystals whose d ln m/d ln V was 1 or more, another meta-GGA found no magnetic order in half, and typically differed by a factor of two in the rest."}, "caution": "The crystal's structure or ground state is in some doubt; see the notes after the results.", "values": {"log_moment_slope_with_log_volume": 0.6, "hydrostatic_bulk_modulus_GPa": 23.4}, "structure": {"cell": {"a": 4.169, "c": 8.406}, "sites": [["Ba", "1a", 0, 0, 0], ["La", "1b", 0, 0, 0.5], ["Mg", "2h", 0.5, 0.5, 0.2869]], "relaxed_in": "r²SCAN", "starting_structure": "a calculated one from the Alexandria database"}, "ground_state": {"method": "r²SCAN", "program": "dft", "energy_above_hull_meV_per_atom": 39, "magnetic_order": "ferromagnetic", "kind_of_order_is_decided_in_this_method": false}, "notes_on_the_results": {"notes": ["With 2% less and more volume (steps of 0.02 in ln V), and the shape and atoms relaxed, in the same magnetic order, the pressure changes by +0.48 and −0.45 GPa, which is a bulk modulus of 23.4 GPa. Each 1% of volume changes a by 0.35% and c by 0.30%.", "The integral of the spin density's size, which is 0.13 μB per atom, changes by −1.08% when squeezed and by +1.31% when stretched, so d ln m/d ln V is 0.60. The net moment changes by −0.011 and +0.009 μB per formula unit.", "The remaining notes are on the crystal's structure and ground state.", "The magnetic order is undecided, since the lowest states are too close to rank with confidence. DFT often gives a metal weak moments that the real one lacks, so this one's may not be real."]}, "run_times": {"this_property": ["r²SCAN relaxation in a fixed cell, 7 runs (4 atoms, 1,440 k-points, spin-polarised): from 18 s (1 step) to 38 s (3 steps) on 16 vCPUs (AMD EPYC), summing to 2.7 min."]}}